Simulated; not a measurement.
{"formula": "LaMgAuSi2", "space_group": "I-4m2", "property": "relaxed structure and formation energy", "method": {"name": "r²SCAN", "program": "our DFT code", "known_error": "On alloys and other crystals with few anions or none in our tests, it missed measured formation enthalpies by 0.05 eV per atom and volumes by 1.5% on average. Its competing phases and elements may have used any of our builds. Put on one zero, their energies agreed within 0.13 meV per atom in nine of ten, but about one magnetic run in fifty ended in another state."}, "notes": ["A learned potential took the relaxation's first steps, and DFT finished it. No distortion of lower symmetry was looked for, except any that an order of spins or orbitals brings, so the crystal may be unstable against one.", "The values with spin–orbit coupling rest on a further run, with no atom moved. All the others leave it out. In our tests on six compounds, our DFT code and VASP differed by 0.01 eV per atom on average in the coupling's effect on the formation energy.", "The hull is built from a list of measured and predicted phases of these elements, in the same method. Most of those were relaxed by a learned potential and then loosely by DFT, which in a few left the potential's cell as it was.", "In our tests the cohesive energies of 22 transition metals missed by 0.4 eV per atom on average, and a compound carries its elements' errors in proportion.", "The states at the Fermi level are averaged over about 0.1 eV.", "The formation energy is relative to double hcp La, hcp Mg, fcc Au and diamond Si.", "Our list of phases has no other structure of this formula, so none was compared."], "structure": {"cell": {"a": 4.304, "c": 10.774}, "sites": [["La", "2a", 0, 0, 0], ["Mg", "2c", 0, 0.5, 0.25], ["Au", "2d", 0, 0.5, 0.75], ["Si", "4e", 0, 0, 0.3908]], "relaxed_in": "r²SCAN", "before_relaxation": {"source": "a calculated one from the Open Quantum Materials Database", "space_group": "I-4m2", "cell": {"a": 4.298, "c": 10.889}, "sites": [["La", "2a", 0, 0, 0], ["Mg", "2c", 0, 0.5, 0.25], ["Au", "2d", 0, 0.5, 0.75], ["Si", "4e", 0, 0, 0.3918]]}}, "values": {"formation_energy_eV_per_atom": -0.664, "energy_above_hull_meV_per_atom": 35, "cohesive_energy_eV_per_atom": 4.34, "band_gap_eV": 0.0, "states_at_fermi_level_per_eV_per_atom": 0.28, "unenhanced_sommerfeld_coefficient_mJ_per_K2_per_mol_of_atoms": 0.66, "density_g_per_cm3": 6.93, "volume_Å3_per_atom": 19.96, "magnetic_order": "none", "formation_energy_with_spin_orbit_eV_per_atom": -0.678, "band_gap_with_spin_orbit_eV": 0.0, "states_at_fermi_level_with_spin_orbit_per_eV_per_atom": 0.28, "dimensions_of_bonding": 3, "is_polar": false, "nearest_neighbours_Å": {"Si–Si": 2.35, "Au–Si": 2.63, "Mg–Si": 2.63, "La–Si": 3.26}, "neighbours": {"La": "8 Si at 3.26 Å, 4 Mg at 3.45 Å and 4 Au at 3.45 Å", "Mg": "4 Si at 2.63 Å, 4 Au at 3.04 Å and 4 La at 3.45 Å", "Au": "4 Si at 2.63 Å, 4 Mg at 3.04 Å and 4 La at 3.45 Å", "Si": "1 Si at 2.35 Å, 2 Mg at 2.63 Å, 2 Au at 2.63 Å and 4 La at 3.26 Å"}, "lowest_mixture_of_other_formulas": [{"formula": "La2AuSi3", "space_group": "Fmmm", "share_of_atoms": 0.6, "formation_energy_eV_per_atom": -0.906, "structure_is_from": "Alexandria"}, {"formula": "Mg5Au3", "space_group": "I4/mcm", "share_of_atoms": 0.267, "formation_energy_eV_per_atom": -0.542, "structure_is_from": "Alexandria"}, {"formula": "Si", "share_of_atoms": 0.083}, {"formula": "Mg2Si", "space_group": "Fm-3m", "share_of_atoms": 0.05, "formation_energy_eV_per_atom": -0.204, "structure_is_from": "the Materials Project"}], "energy_above_that_mixture_meV_per_atom": 35}, "notes_on_the_results": {"notes": ["No lower state came from starting with parallel or opposed spins.", "Its electrons could fill whole bands, but these overlap the next by at least 1.53 eV."]}, "run_times": {"relaxation_and_ground_state": ["The learned potential PET-MAD, first guess at the structure, which DFT may not use (5 atoms): 12 s on 4 vCPUs (AMD EPYC).", "Our DFT code, r²SCAN single point, 10 runs: from 7 s (5 atoms, 400 k-points, light settings) to 30 s (10 atoms, 196 k-points, spin-polarised, light settings) on 4 vCPUs, summing to 2.1 min.", "Our DFT code, r²SCAN single point (10 atoms, 256 k-points, spin-polarised, light settings): 16 s on 16 vCPUs (AMD EPYC).", "Our DFT code, r²SCAN relaxation, 2 runs (5 atoms): 14 s (400 k-points, 5 steps) and 15 s (864 k-points, 3 steps) on 4 vCPUs (AMD EPYC).", "Our DFT code, r²SCAN single point with band energies (5 atoms, 512 k-points, bands at 199 k-points): 15 s on 4 vCPUs (AMD EPYC).", "Our DFT code, r²SCAN single point with density of states (5 atoms, 243 k-points, 1,944-point k-mesh for the density of states): 14 s on 4 vCPUs (Intel Xeon).", "Our DFT code, r²SCAN+SOC single point with density of states (5 atoms, 243 k-points, 1,944-point k-mesh for the density of states): 17 s on 16 vCPUs (AMD EPYC).", "Together these used 22 vCPU-minutes."]}}